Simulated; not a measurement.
{"material": "amorphous Si₀.₆Al₀.₄O₀.₇₂N₀.₇₂ on GaN", "family": "amorphous insulators on GaN and silicon carbide", "design": {"channel": "GaN", "host": "Si", "guest": "Al", "share": 0.4, "nitrogen": 0.5}, "what": "one periodic stack of amorphous Si₀.₆Al₀.₄O₀.₇₂N₀.₇₂ and GaN(0001), with two interfaces", "formula": "Al22Ga120H18N164O44Si34", "method": "Quenched from the melt with the learned potential PET-MAD, and partly relaxed in r²SCAN with the channel's inner planes held. The barriers use this stack's line-up, HSE06 edges for the channel, and dielectric-dependent PBE0 edges for the vibrating glass. The channel is two mirrored halves, whose backs are capped with hydrogen and face each other across a gap.", "check_against_measurements": {"summary": "Barriers for holes were compared with 18 photoemission values from three groups, mostly of simple oxides on GaN. A change of insulator within one group's values was 0.63 eV off, against 1.03 eV for predicting no change, but among the metal oxides alone it was hardly better than predicting no change. Barriers for electrons failed the same check (1.6 eV off, no better than no change), and oxynitrides, the interface's own dipole and the other properties are unchecked.", "properties": {"barrier for holes": {"bar": "missed, with an error in a change of 0.63 eV, where 0.5 was allowed and predicting no change gives 1.03", "least_change_taken_as_resolved": "0.65 eV"}}, "failed": {"barrier for electrons": "an error in a change of 1.63 eV, against a bar of 0.50 and 1.60 for predicting no change"}}, "known_limit": "Against 12 measured cases on GaN and SiC, ten of this method's conduction edges were within about 0.8 eV, as often high as low. MgO's was about 3 eV too low, and that of an oxide of Al and Ti 1.5 eV too high. So a change in the barrier for electrons between insulators was no better than predicting none.", "caveats": ["By our own rule, a cell is partly crystallised if its cations' strongest Bragg peak is over half a perfect crystal's. Glassy ones have 0.15 to 0.4 of it, and some lie between.", "The hybrid's gaps of these glasses can miss those of real films by about 2 eV either way. Silica's is 9.9 eV against a measured 8.9 (Afanas'ev and Stesmans, 2000), and MgO's barriers on GaN are 2.3 eV for holes and 0.1 for electrons, against a measured 1.2 and 2.8 (Supardan and colleagues, 2019)."], "against_photoemission": "This very pair wasn't compared. In the check's SiO₂ on GaN, the barrier for holes is within 0.1 eV of the median of 2 series of measurements (whose values span 1.2 eV). In the check's Si₃N₄ on GaN, the barrier for holes is 0.53 eV above one group's measured value. Nitrogen moves the valence edge, and this design may miss by another amount.", "quench_ps": 13.8, "partly_crystallised": false, "strongest_bragg_peak_of_the_cations": 0.168, "barriers_ev": {"electrons": 2.857, "holes": -0.175}, "r2scan_gap_at_one_k_point_ev": 0.425, "largest_force_left_ev_angstrom": 0.048, "structure_from_learned_potential": {"lattice_angstrom": [[9.567, 5.524, 0.0], [-9.567, 5.524, 0.0], [0.0, 0.0, 46.8]], "sites_fractional": [["Ga", 0.9996, 0.5074, 0.6004], ["Ga", 0.1744, 0.8481, 0.5979], ["Ga", 0.0049, 0.0025, 0.6005], ["Ga", 0.1631, 0.3371, 0.6002], ["Ga", 0.3347, 0.6775, 0.5983], ["Ga", 0.34, 0.1777, 0.5989], ["Ga", 0.4923, 0.5053, 0.6023], ["Ga", 0.6709, 0.8368, 0.5927], ["Ga", 0.5059, 0.012, 0.5975], ["Ga", 0.6773, 0.3414, 0.6002], ["Ga", 0.8455, 0.6707, 0.6015], ["Ga", 0.8327, 0.169, 0.6002], ["N", 0.1684, 0.6761, 0.586], ["N", 0.3397, 0.0111, 0.5841], ["N", 0.1663, 0.1731, 0.5856], ["N", 0.3267, 0.506, 0.5855], ["N", 0.5047, 0.8401, 0.5852], ["N", 0.5085, 0.3457, 0.5872], ["N", 0.67, 0.6676, 0.5885], ["N", 0.8382, 0.0031, 0.5856], ["N", 0.6724, 0.173, 0.5854], ["N", 0.8381, 0.5063, 0.5841], ["N", 0.0037, 0.84, 0.5856], ["N", 0.9978, 0.3383, 0.5871], ["Ga", 0.1659, 0.6673, 0.544], ["Ga", 0.3337, 0.0016, 0.5431], ["Ga", 0.1665, 0.1675, 0.5441], ["Ga", 0.3322, 0.4999, 0.544], ["Ga", 0.4993, 0.834, 0.5428], ["Ga", 0.5018, 0.335, 0.5449], ["Ga", 0.6672, 0.664, 0.5444], ["Ga", 0.8362, 0.0022, 0.5433], ["Ga", 0.6681, 0.1684, 0.5438], ["Ga", 0.8341, 0.5004, 0.5436], ["Ga", 0.9999, 0.8339, 0.544], ["Ga", 0.0001, 0.3346, 0.5446], ["N", 0.0, 0.5, 0.5304], ["N", 0.1667, 0.8333, 0.5304], ["N", 0.0, 0.0, 0.5304], ["N", 0.1667, 0.3333, 0.5304], ["N", 0.3333, 0.6667, 0.5304], ["N", 0.3333, 0.1667, 0.5304], ["N", 0.5, 0.5, 0.5304], ["N", 0.6667, 0.8333, 0.5304], ["N", 0.5, 0.0, 0.5304], ["N", 0.6667, 0.3333, 0.5304], ["N", 0.8333, 0.6667, 0.5304], ["N", 0.8333, 0.1667, 0.5304], ["Ga", 0.0, 0.5, 0.4885], ["Ga", 0.1667, 0.8333, 0.4885], ["Ga", 0.0, 0.0, 0.4885], ["Ga", 0.1667, 0.3333, 0.4885], ["Ga", 0.3333, 0.6667, 0.4885], ["Ga", 0.3333, 0.1667, 0.4885], ["Ga", 0.5, 0.5, 0.4885], ["Ga", 0.6667, 0.8333, 0.4885], ["Ga", 0.5, 0.0, 0.4885], ["Ga", 0.6667, 0.3333, 0.4885], ["Ga", 0.8333, 0.6667, 0.4885], ["Ga", 0.8333, 0.1667, 0.4885], ["N", 0.1667, 0.6667, 0.4749], ["N", 0.3333, 1.0, 0.4749], ["N", 0.1667, 0.1667, 0.4749], ["N", 0.3333, 0.5, 0.4749], ["N", 0.5, 0.8333, 0.4749], ["N", 0.5, 0.3333, 0.4749], ["N", 0.6667, 0.6667, 0.4749], ["N", 0.8333, 1.0, 0.4749], ["N", 0.6667, 0.1667, 0.4749], ["N", 0.8333, 0.5, 0.4749], ["N", 0.0, 0.8333, 0.4749], ["N", 1.0, 0.3333, 0.4749], ["Ga", 0.1667, 0.6667, 0.433], ["Ga", 0.3333, 1.0, 0.433], ["Ga", 0.1667, 0.1667, 0.433], ["Ga", 0.3333, 0.5, 0.433], ["Ga", 0.5, 0.8333, 0.433], ["Ga", 0.5, 0.3333, 0.433], ["Ga", 0.6667, 0.6667, 0.433], ["Ga", 0.8333, 1.0, 0.433], ["Ga", 0.6667, 0.1667, 0.433], ["Ga", 0.8333, 0.5, 0.433], ["Ga", 0.0, 0.8333, 0.433], ["Ga", 1.0, 0.3333, 0.433], ["N", 0.0, 0.5, 0.4194], ["N", 0.1667, 0.8333, 0.4194], ["N", 0.0, 0.0, 0.4194], ["N", 0.1667, 0.3333, 0.4194], ["N", 0.3333, 0.6667, 0.4194], ["N", 0.3333, 0.1667, 0.4194], ["N", 0.5, 0.5, 0.4194], ["N", 0.6667, 0.8333, 0.4194], ["N", 0.5, 0.0, 0.4194], ["N", 0.6667, 0.3333, 0.4194], ["N", 0.8333, 0.6667, 0.4194], ["N", 0.8333, 0.1667, 0.4194], ["Ga", 0.0, 0.5, 0.3775], ["Ga", 0.1667, 0.8333, 0.3775], ["Ga", 0.0, 0.0, 0.3775], ["Ga", 0.1667, 0.3333, 0.3775], ["Ga", 0.3333, 0.6667, 0.3775], ["Ga", 0.3333, 0.1667, 0.3775], ["Ga", 0.5, 0.5, 0.3775], ["Ga", 0.6667, 0.8333, 0.3775], ["Ga", 0.5, 0.0, 0.3775], ["Ga", 0.6667, 0.3333, 0.3775], ["Ga", 0.8333, 0.6667, 0.3775], ["Ga", 0.8333, 0.1667, 0.3775], ["N", 0.1667, 0.6667, 0.3639], ["N", 0.3333, 1.0, 0.3639], ["N", 0.1667, 0.1667, 0.3639], ["N", 0.3333, 0.5, 0.3639], ["N", 0.5, 0.8333, 0.3639], ["N", 0.5, 0.3333, 0.3639], ["N", 0.6667, 0.6667, 0.3639], ["N", 0.8333, 1.0, 0.3639], ["N", 0.6667, 0.1667, 0.3639], ["N", 0.8333, 0.5, 0.3639], ["N", 0.0, 0.8333, 0.3639], ["N", 1.0, 0.3333, 0.3639], ["H", 0.3333, 1.0, 0.3421], ["H", 0.1667, 0.1667, 0.3421], ["H", 0.3333, 0.5, 0.3421], ["H", 0.5, 0.8333, 0.3421], ["H", 0.6667, 0.6667, 0.3421], ["H", 0.6667, 0.1667, 0.3421], ["H", 0.8333, 0.5, 0.3421], ["H", 0.0, 0.8333, 0.3421], ["H", 1.0, 0.3333, 0.3421], ["Ga", 0.9847, 0.4752, 0.999], ["Ga", 0.1669, 0.8261, 0.999], ["Ga", 0.004, 0.0013, 0.001], ["Ga", 0.1713, 0.3317, 0.9986], ["Ga", 0.3315, 0.6653, 0.0021], ["Ga", 0.3258, 0.1573, 0.0025], ["Ga", 0.5021, 0.4925, 0.9979], ["Ga", 0.6702, 0.8344, 0.0012], ["Ga", 0.5092, 0.0027, 0.0016], ["Ga", 0.6583, 0.3247, 0.003], ["Ga", 0.8324, 0.6667, 0.9994], ["Ga", 0.8427, 0.1775, 0.0002], ["N", 0.1544, 0.6535, 0.0119], ["N", 0.3344, 0.9909, 0.0135], ["N", 0.1657, 0.1666, 0.0154], ["N", 0.3398, 0.5001, 0.0122], ["N", 0.5032, 0.8322, 0.0147], ["N", 0.4943, 0.3284, 0.015], ["N", 0.6651, 0.6629, 0.0128], ["N", 0.8355, 0.0037, 0.013], ["N", 0.672, 0.1676, 0.0157], ["N", 0.829, 0.4969, 0.0115], ["N", 0.0008, 0.8277, 0.0134], ["N", 0.0108, 0.3333, 0.016], ["Ga", 0.1643, 0.6649, 0.055], ["Ga", 0.3334, 0.9985, 0.0557], ["Ga", 0.1662, 0.1674, 0.0562], ["Ga", 0.334, 0.4989, 0.0549], ["Ga", 0.5009, 0.8335, 0.0561], ["Ga", 0.4989, 0.3333, 0.0562], ["Ga", 0.6658, 0.6655, 0.0553], ["Ga", 0.8341, 0.0014, 0.0553], ["Ga", 0.6677, 0.1664, 0.0566], ["Ga", 0.8337, 0.5003, 0.0552], ["Ga", 0.0003, 0.8326, 0.0554], ["Ga", 0.0019, 0.3335, 0.0565], ["N", 0.0, 0.5, 0.0692], ["N", 0.1667, 0.8333, 0.0692], ["N", 0.0, 0.0, 0.0692], ["N", 0.1667, 0.3333, 0.0692], ["N", 0.3333, 0.6667, 0.0692], ["N", 0.3333, 0.1667, 0.0692], ["N", 0.5, 0.5, 0.0692], ["N", 0.6667, 0.8333, 0.0692], ["N", 0.5, 0.0, 0.0692], ["N", 0.6667, 0.3333, 0.0692], ["N", 0.8333, 0.6667, 0.0692], ["N", 0.8333, 0.1667, 0.0692], ["Ga", 0.0, 0.5, 0.111], ["Ga", 0.1667, 0.8333, 0.111], ["Ga", 0.0, 0.0, 0.111], ["Ga", 0.1667, 0.3333, 0.111], ["Ga", 0.3333, 0.6667, 0.111], ["Ga", 0.3333, 0.1667, 0.111], ["Ga", 0.5, 0.5, 0.111], ["Ga", 0.6667, 0.8333, 0.111], ["Ga", 0.5, 0.0, 0.111], ["Ga", 0.6667, 0.3333, 0.111], ["Ga", 0.8333, 0.6667, 0.111], ["Ga", 0.8333, 0.1667, 0.111], ["N", 0.1667, 0.6667, 0.1247], ["N", 0.3333, 1.0, 0.1247], ["N", 0.1667, 0.1667, 0.1247], ["N", 0.3333, 0.5, 0.1247], ["N", 0.5, 0.8333, 0.1247], ["N", 0.5, 0.3333, 0.1247], ["N", 0.6667, 0.6667, 0.1247], ["N", 0.8333, 1.0, 0.1247], ["N", 0.6667, 0.1667, 0.1247], ["N", 0.8333, 0.5, 0.1247], ["N", 0.0, 0.8333, 0.1247], ["N", 1.0, 0.3333, 0.1247], ["Ga", 0.1667, 0.6667, 0.1665], ["Ga", 0.3333, 1.0, 0.1665], ["Ga", 0.1667, 0.1667, 0.1665], ["Ga", 0.3333, 0.5, 0.1665], ["Ga", 0.5, 0.8333, 0.1665], ["Ga", 0.5, 0.3333, 0.1665], ["Ga", 0.6667, 0.6667, 0.1665], ["Ga", 0.8333, 1.0, 0.1665], ["Ga", 0.6667, 0.1667, 0.1665], ["Ga", 0.8333, 0.5, 0.1665], ["Ga", 0.0, 0.8333, 0.1665], ["Ga", 1.0, 0.3333, 0.1665], ["N", 0.0, 0.5, 0.1802], ["N", 0.1667, 0.8333, 0.1802], ["N", 0.0, 0.0, 0.1802], ["N", 0.1667, 0.3333, 0.1802], ["N", 0.3333, 0.6667, 0.1802], ["N", 0.3333, 0.1667, 0.1802], ["N", 0.5, 0.5, 0.1802], ["N", 0.6667, 0.8333, 0.1802], ["N", 0.5, 0.0, 0.1802], ["N", 0.6667, 0.3333, 0.1802], ["N", 0.8333, 0.6667, 0.1802], ["N", 0.8333, 0.1667, 0.1802], ["Ga", 0.0, 0.5, 0.222], ["Ga", 0.1667, 0.8333, 0.222], ["Ga", 0.0, 0.0, 0.222], ["Ga", 0.1667, 0.3333, 0.222], ["Ga", 0.3333, 0.6667, 0.222], ["Ga", 0.3333, 0.1667, 0.222], ["Ga", 0.5, 0.5, 0.222], ["Ga", 0.6667, 0.8333, 0.222], ["Ga", 0.5, 0.0, 0.222], ["Ga", 0.6667, 0.3333, 0.222], ["Ga", 0.8333, 0.6667, 0.222], ["Ga", 0.8333, 0.1667, 0.222], ["N", 0.1667, 0.6667, 0.2357], ["N", 0.3333, 1.0, 0.2357], ["N", 0.1667, 0.1667, 0.2357], ["N", 0.3333, 0.5, 0.2357], ["N", 0.5, 0.8333, 0.2357], ["N", 0.5, 0.3333, 0.2357], ["N", 0.6667, 0.6667, 0.2357], ["N", 0.8333, 1.0, 0.2357], ["N", 0.6667, 0.1667, 0.2357], ["N", 0.8333, 0.5, 0.2357], ["N", 0.0, 0.8333, 0.2357], ["N", 1.0, 0.3333, 0.2357], ["H", 0.3333, 1.0, 0.2575], ["H", 0.1667, 0.1667, 0.2575], ["H", 0.3333, 0.5, 0.2575], ["H", 0.5, 0.8333, 0.2575], ["H", 0.6667, 0.6667, 0.2575], ["H", 0.6667, 0.1667, 0.2575], ["H", 0.8333, 0.5, 0.2575], ["H", 0.0, 0.8333, 0.2575], ["H", 1.0, 0.3333, 0.2575], ["N", 0.2852, 0.3231, 0.9088], ["O", 0.4661, 0.179, 0.7183], ["Si", 0.8852, 0.7214, 0.8528], ["N", 0.8549, 0.7921, 0.6974], ["O", 0.0636, 0.3626, 0.8134], ["O", 0.948, 0.1043, 0.687], ["Al", 0.205, 0.554, 0.7216], ["Al", 0.4495, 0.8572, 0.7544], ["Si", 0.0172, 0.6338, 0.8093], ["O", 0.7335, 0.4539, 0.9239], ["N", 0.1175, 0.7086, 0.7787], ["N", 0.2389, 0.9387, 0.7364], ["N", 0.0821, 0.7404, 0.6935], ["Si", 0.7812, 0.0607, 0.8271], ["Si", 0.1769, 0.4823, 0.8345], ["O", 0.0867, 0.5259, 0.9408], ["Si", 0.1042, 0.4437, 0.6625], ["Al", 0.2162, 0.7084, 0.936], ["O", 0.9326, 0.4067, 0.8832], ["Al", 0.453, 0.7468, 0.8307], ["N", 0.9284, 0.7178, 0.8179], ["N", 0.8767, 0.909, 0.906], ["Al", 0.0608, 0.7005, 0.6552], ["N", 0.0176, 0.4886, 0.7319], ["N", 0.5079, 0.4475, 0.9545], ["Si", 0.2927, 0.1008, 0.7196], ["N", 0.4828, 0.4472, 0.7621], ["O", 0.3385, 0.826, 0.8304], ["Si", 0.0305, 0.2231, 0.7954], ["O", 0.4069, 0.188, 0.7778], ["Si", 0.6912, 0.7732, 0.7031], ["O", 0.6034, 0.3044, 0.8682], ["N", 0.8957, 0.6505, 0.6385], ["O", 0.3882, 0.7147, 0.8687], ["Si", 0.2435, 0.1408, 0.7773], ["O", 0.833, 0.1184, 0.8626], ["Al", 0.3028, 0.3222, 0.655], ["O", 0.5003, 0.0201, 0.6366], ["Al", 0.3989, 0.641, 0.6624], ["N", 0.8732, 0.2941, 0.966], ["Si", 0.4595, 0.263, 0.9479], ["N", 0.7533, 0.2335, 0.7138], ["Si", 0.1647, 0.9899, 0.9473], ["N", 0.4174, 0.5033, 0.6391], ["Al", 0.7637, 0.4083, 0.8892], ["N", 0.2038, 0.8791, 0.6399], ["Si", 0.3058, 0.3568, 0.753], ["N", 0.8375, 0.5085, 0.6896], ["N", 0.1652, 0.3987, 0.8653], ["Si", 0.2151, 0.8844, 0.7725], ["Al", 0.7932, 0.0999, 0.703], ["N", 0.232, 0.1859, 0.7414], ["O", 0.7008, 0.9238, 0.7063], ["N", 0.3541, 0.3052, 0.8486], ["O", 0.3484, 0.7281, 0.9652], ["O", 0.6322, 0.4784, 0.6539], ["Si", 0.7263, 0.7826, 0.8913], ["N", 0.0934, 0.5869, 0.8381], ["Si", 0.6028, 0.1812, 0.7346], ["Al", 0.5167, 0.8496, 0.9496], ["Al", 0.8224, 0.2956, 0.7826], ["O", 0.0737, 0.5434, 0.6397], ["Al", 0.9901, 0.2747, 0.8787], ["O", 0.5762, 0.02, 0.9632], ["N", 0.8765, 0.5895, 0.8726], ["N", 0.1549, 0.0308, 0.9139], ["Al", 0.5194, 0.1388, 0.8923], ["O", 0.9411, 0.237, 0.7691], ["Si", 0.0211, 0.5738, 0.8721], ["Si", 0.7852, 0.4942, 0.6547], ["Si", 0.2417, 0.3008, 0.8746], ["O", 0.5967, 0.2669, 0.9651], ["Al", 0.2949, 0.8197, 0.867], ["Al", 0.0097, 0.9273, 0.8178], ["Si", 0.5259, 0.5171, 0.6682], ["O", 0.4749, 0.1364, 0.8279], ["N", 0.3516, 0.549, 0.8218], ["N", 0.6287, 0.862, 0.8978], ["Al", 0.7612, 0.0602, 0.898], ["N", 0.17, 0.3441, 0.9579], ["N", 0.2237, 0.2804, 0.79], ["Si", 0.0384, 0.9857, 0.8874], ["O", 0.1727, 0.8405, 0.9558], ["Al", 0.9932, 0.9623, 0.6875], ["Si", 0.5473, 0.3457, 0.7779], ["Si", 0.4975, 0.281, 0.8405], ["Si", 0.9829, 0.5849, 0.7565], ["O", 0.38, 0.9234, 0.7815], ["Al", 0.844, 0.8618, 0.9451], ["O", 0.086, 0.1455, 0.8739], ["N", 0.1893, 0.0511, 0.6887], ["O", 0.739, 0.7318, 0.8593], ["N", 0.1529, 0.9793, 0.7906], ["Si", 0.9845, 0.1432, 0.652], ["N", 0.6083, 0.9262, 0.8249], ["Si", 0.2374, 0.8287, 0.7101], ["N", 0.6639, 0.2956, 0.7642], ["O", 0.3012, 0.7443, 0.7295], ["O", 0.7973, 0.6777, 0.9581], ["N", 0.1258, 0.3103, 0.6449], ["Si", 0.4566, 0.7466, 0.8998], ["O", 0.7611, 0.3595, 0.6357], ["O", 0.3653, 0.7494, 0.6389], ["Al", 0.4752, 0.9879, 0.8166], ["N", 0.0135, 0.9832, 0.9616], ["O", 0.5639, 0.0208, 0.741], ["Si", 0.9106, 0.6745, 0.7081], ["N", 0.5713, 0.6835, 0.6771], ["O", 0.6232, 0.6783, 0.7313], ["O", 0.6632, 0.6432, 0.9117], ["N", 0.8887, 0.6467, 0.7429], ["O", 0.9635, 0.3524, 0.6812], ["O", 0.9178, 0.486, 0.7884], ["O", 0.7708, 0.1915, 0.8132], ["O", 0.844, 0.1229, 0.6379], ["O", 0.4168, 0.6188, 0.9212], ["Si", 0.1981, 0.0347, 0.6525], ["N", 0.6842, 0.1674, 0.9086], ["Si", 0.8883, 0.4005, 0.7062], ["Al", 0.1289, 0.1916, 0.9285], ["O", 0.3936, 0.8276, 0.9196], ["N", 0.5385, 0.4014, 0.8127], ["Si", 0.3798, 0.4076, 0.8179], ["N", 0.3212, 0.1825, 0.6381], ["N", 0.9727, 0.2198, 0.9173], ["O", 0.4929, 0.737, 0.7683], ["O", 0.4683, 0.2214, 0.9165], ["O", 0.1545, 0.6952, 0.8919], ["O", 0.3621, 0.8972, 0.6852], ["Si", 0.0223, 0.3517, 0.9437], ["Al", 0.3479, 0.4521, 0.9354], ["N", 0.0274, 0.0136, 0.6436], ["N", 0.3058, 0.1408, 0.9626], ["N", 0.2377, 0.5506, 0.6829], ["N", 0.02, 0.8917, 0.8578], ["Al", 0.6938, 0.1971, 0.9469], ["O", 0.4052, 0.3866, 0.6865], ["N", 0.3107, 0.5008, 0.7412], ["Si", 0.4874, 0.6037, 0.7515], ["Si", 0.3653, 0.8945, 0.6507], ["Si", 0.677, 0.5505, 0.9366], ["O", 0.3925, 0.9882, 0.8777], ["N", 0.9359, 0.0611, 0.8129], ["O", 0.6757, 0.8414, 0.9599]]}, "structure_after_r2scan": {"lattice_angstrom": [[9.567, 5.524, 0.0], [-9.567, 5.524, 0.0], [0.0, 0.0, 46.8]], "sites_fractional": [["Ga", 0.998, 0.5065, 0.6008], ["Ga", 0.1734, 0.8467, 0.5982], ["Ga", 0.0031, 0.0015, 0.6011], ["Ga", 0.1619, 0.335, 0.6008], ["Ga", 0.3336, 0.6756, 0.5986], ["Ga", 0.3383, 0.1759, 0.5993], ["Ga", 0.4913, 0.504, 0.6023], ["Ga", 0.6703, 0.8366, 0.5934], ["Ga", 0.5049, 0.0108, 0.598], ["Ga", 0.6756, 0.3398, 0.6], ["Ga", 0.8448, 0.6692, 0.6014], ["Ga", 0.8322, 0.1684, 0.6002], ["N", 0.1679, 0.6753, 0.586], ["N", 0.339, 0.0101, 0.5842], ["N", 0.1648, 0.1718, 0.5858], ["N", 0.3253, 0.5046, 0.5855], ["N", 0.5037, 0.8391, 0.5853], ["N", 0.5069, 0.3441, 0.5871], ["N", 0.6691, 0.6669, 0.5883], ["N", 0.8377, 0.0022, 0.5854], ["N", 0.6712, 0.1712, 0.5853], ["N", 0.837, 0.5043, 0.5838], ["N", 0.0035, 0.84, 0.5857], ["N", 0.9977, 0.3377, 0.5871], ["Ga", 0.1659, 0.6672, 0.5443], ["Ga", 0.3336, 0.0016, 0.5434], ["Ga", 0.1662, 0.1675, 0.5445], ["Ga", 0.3316, 0.4997, 0.5442], ["Ga", 0.4992, 0.834, 0.5432], ["Ga", 0.5014, 0.3348, 0.5451], ["Ga", 0.6671, 0.6641, 0.5447], ["Ga", 0.8361, 0.0019, 0.5435], ["Ga", 0.6678, 0.1681, 0.544], ["Ga", 0.834, 0.5002, 0.5436], ["Ga", 0.0, 0.8342, 0.5443], ["Ga", 0.0003, 0.3346, 0.5449], ["N", 0.0, 0.5, 0.5304], ["N", 0.1667, 0.8333, 0.5304], ["N", 0.0, 0.0, 0.5304], ["N", 0.1667, 0.3333, 0.5304], ["N", 0.3333, 0.6667, 0.5304], ["N", 0.3333, 0.1667, 0.5304], ["N", 0.5, 0.5, 0.5304], ["N", 0.6667, 0.8333, 0.5304], ["N", 0.5, 0.0, 0.5304], ["N", 0.6667, 0.3333, 0.5304], ["N", 0.8333, 0.6667, 0.5304], ["N", 0.8333, 0.1667, 0.5304], ["Ga", 0.0, 0.5, 0.4885], ["Ga", 0.1667, 0.8333, 0.4885], ["Ga", 0.0, 0.0, 0.4885], ["Ga", 0.1667, 0.3333, 0.4885], ["Ga", 0.3333, 0.6667, 0.4885], ["Ga", 0.3333, 0.1667, 0.4885], ["Ga", 0.5, 0.5, 0.4885], ["Ga", 0.6667, 0.8333, 0.4885], ["Ga", 0.5, 0.0, 0.4885], ["Ga", 0.6667, 0.3333, 0.4885], ["Ga", 0.8333, 0.6667, 0.4885], ["Ga", 0.8333, 0.1667, 0.4885], ["N", 0.1667, 0.6667, 0.4749], ["N", 0.3333, 1.0, 0.4749], ["N", 0.1667, 0.1667, 0.4749], ["N", 0.3333, 0.5, 0.4749], ["N", 0.5, 0.8333, 0.4749], ["N", 0.5, 0.3333, 0.4749], ["N", 0.6667, 0.6667, 0.4749], ["N", 0.8333, 1.0, 0.4749], ["N", 0.6667, 0.1667, 0.4749], ["N", 0.8333, 0.5, 0.4749], ["N", 0.0, 0.8333, 0.4749], ["N", 1.0, 0.3333, 0.4749], ["Ga", 0.1667, 0.6667, 0.433], ["Ga", 0.3333, 1.0, 0.433], ["Ga", 0.1667, 0.1667, 0.433], ["Ga", 0.3333, 0.5, 0.433], ["Ga", 0.5, 0.8333, 0.433], ["Ga", 0.5, 0.3333, 0.433], ["Ga", 0.6667, 0.6667, 0.433], ["Ga", 0.8333, 1.0, 0.433], ["Ga", 0.6667, 0.1667, 0.433], ["Ga", 0.8333, 0.5, 0.433], ["Ga", 0.0, 0.8333, 0.433], ["Ga", 1.0, 0.3333, 0.433], ["N", 0.0, 0.5, 0.4194], ["N", 0.1667, 0.8333, 0.4194], ["N", 0.0, 0.0, 0.4194], ["N", 0.1667, 0.3333, 0.4194], ["N", 0.3333, 0.6667, 0.4194], ["N", 0.3333, 0.1667, 0.4194], ["N", 0.5, 0.5, 0.4194], ["N", 0.6667, 0.8333, 0.4194], ["N", 0.5, 0.0, 0.4194], ["N", 0.6667, 0.3333, 0.4194], ["N", 0.8333, 0.6667, 0.4194], ["N", 0.8333, 0.1667, 0.4194], ["Ga", 0.0, 0.5, 0.3775], ["Ga", 0.1667, 0.8333, 0.3775], ["Ga", 0.0, 0.0, 0.3775], ["Ga", 0.1667, 0.3333, 0.3775], ["Ga", 0.3333, 0.6667, 0.3775], ["Ga", 0.3333, 0.1667, 0.3775], ["Ga", 0.5, 0.5, 0.3775], ["Ga", 0.6667, 0.8333, 0.3775], ["Ga", 0.5, 0.0, 0.3775], ["Ga", 0.6667, 0.3333, 0.3775], ["Ga", 0.8333, 0.6667, 0.3775], ["Ga", 0.8333, 0.1667, 0.3775], ["N", 0.1667, 0.6667, 0.3639], ["N", 0.3333, 1.0, 0.3639], ["N", 0.1667, 0.1667, 0.3639], ["N", 0.3333, 0.5, 0.3639], ["N", 0.5, 0.8333, 0.3639], ["N", 0.5, 0.3333, 0.3639], ["N", 0.6667, 0.6667, 0.3639], ["N", 0.8333, 1.0, 0.3639], ["N", 0.6667, 0.1667, 0.3639], ["N", 0.8333, 0.5, 0.3639], ["N", 0.0, 0.8333, 0.3639], ["N", 1.0, 0.3333, 0.3639], ["H", 0.3333, 1.0, 0.3421], ["H", 0.1667, 0.1667, 0.3421], ["H", 0.3333, 0.5, 0.3421], ["H", 0.5, 0.8333, 0.3421], ["H", 0.6667, 0.6667, 0.3421], ["H", 0.6667, 0.1667, 0.3421], ["H", 0.8333, 0.5, 0.3421], ["H", 0.0, 0.8333, 0.3421], ["H", 1.0, 0.3333, 0.3421], ["Ga", 0.9911, 0.4805, 0.9958], ["Ga", 0.1646, 0.8244, 0.9994], ["Ga", 0.9996, 0.9971, 0.0009], ["Ga", 0.168, 0.3277, 0.9983], ["Ga", 0.3302, 0.6631, 0.0025], ["Ga", 0.3232, 0.154, 0.0023], ["Ga", 0.4996, 0.4881, 0.9976], ["Ga", 0.6668, 0.8317, 0.0008], ["Ga", 0.5053, 0.9984, 0.0018], ["Ga", 0.6579, 0.3212, 0.0018], ["Ga", 0.8303, 0.6637, 0.9987], ["Ga", 0.8385, 0.1747, 0.0003], ["N", 0.1554, 0.6544, 0.0125], ["N", 0.3321, 0.9887, 0.0139], ["N", 0.1627, 0.163, 0.0153], ["N", 0.3376, 0.4967, 0.0122], ["N", 0.5015, 0.8296, 0.0151], ["N", 0.4936, 0.3253, 0.0147], ["N", 0.6633, 0.6602, 0.0126], ["N", 0.8323, 0.0009, 0.0132], ["N", 0.6682, 0.164, 0.0159], ["N", 0.8298, 0.4944, 0.0103], ["N", 0.998, 0.8241, 0.0137], ["N", 0.009, 0.3346, 0.015], ["Ga", 0.1637, 0.6646, 0.0548], ["Ga", 0.3332, 0.9981, 0.0556], ["Ga", 0.1657, 0.1671, 0.056], ["Ga", 0.3339, 0.4984, 0.0546], ["Ga", 0.5008, 0.8334, 0.0561], ["Ga", 0.499, 0.3329, 0.0558], ["Ga", 0.6656, 0.6653, 0.0549], ["Ga", 0.8334, 0.0011, 0.0551], ["Ga", 0.6673, 0.1663, 0.0564], ["Ga", 0.8342, 0.4999, 0.0543], ["Ga", 0.9999, 0.832, 0.0553], ["Ga", 0.002, 0.3344, 0.0556], ["N", 0.0, 0.5, 0.0692], ["N", 0.1667, 0.8333, 0.0692], ["N", 0.0, 0.0, 0.0692], ["N", 0.1667, 0.3333, 0.0692], ["N", 0.3333, 0.6667, 0.0692], ["N", 0.3333, 0.1667, 0.0692], ["N", 0.5, 0.5, 0.0692], ["N", 0.6667, 0.8333, 0.0692], ["N", 0.5, 0.0, 0.0692], ["N", 0.6667, 0.3333, 0.0692], ["N", 0.8333, 0.6667, 0.0692], ["N", 0.8333, 0.1667, 0.0692], ["Ga", 0.0, 0.5, 0.111], ["Ga", 0.1667, 0.8333, 0.111], ["Ga", 0.0, 0.0, 0.111], ["Ga", 0.1667, 0.3333, 0.111], ["Ga", 0.3333, 0.6667, 0.111], ["Ga", 0.3333, 0.1667, 0.111], ["Ga", 0.5, 0.5, 0.111], ["Ga", 0.6667, 0.8333, 0.111], ["Ga", 0.5, 0.0, 0.111], ["Ga", 0.6667, 0.3333, 0.111], ["Ga", 0.8333, 0.6667, 0.111], ["Ga", 0.8333, 0.1667, 0.111], ["N", 0.1667, 0.6667, 0.1247], ["N", 0.3333, 1.0, 0.1247], ["N", 0.1667, 0.1667, 0.1247], ["N", 0.3333, 0.5, 0.1247], ["N", 0.5, 0.8333, 0.1247], ["N", 0.5, 0.3333, 0.1247], ["N", 0.6667, 0.6667, 0.1247], ["N", 0.8333, 1.0, 0.1247], ["N", 0.6667, 0.1667, 0.1247], ["N", 0.8333, 0.5, 0.1247], ["N", 0.0, 0.8333, 0.1247], ["N", 1.0, 0.3333, 0.1247], ["Ga", 0.1667, 0.6667, 0.1665], ["Ga", 0.3333, 1.0, 0.1665], ["Ga", 0.1667, 0.1667, 0.1665], ["Ga", 0.3333, 0.5, 0.1665], ["Ga", 0.5, 0.8333, 0.1665], ["Ga", 0.5, 0.3333, 0.1665], ["Ga", 0.6667, 0.6667, 0.1665], ["Ga", 0.8333, 1.0, 0.1665], ["Ga", 0.6667, 0.1667, 0.1665], ["Ga", 0.8333, 0.5, 0.1665], ["Ga", 0.0, 0.8333, 0.1665], ["Ga", 1.0, 0.3333, 0.1665], ["N", 0.0, 0.5, 0.1802], ["N", 0.1667, 0.8333, 0.1802], ["N", 0.0, 0.0, 0.1802], ["N", 0.1667, 0.3333, 0.1802], ["N", 0.3333, 0.6667, 0.1802], ["N", 0.3333, 0.1667, 0.1802], ["N", 0.5, 0.5, 0.1802], ["N", 0.6667, 0.8333, 0.1802], ["N", 0.5, 0.0, 0.1802], ["N", 0.6667, 0.3333, 0.1802], ["N", 0.8333, 0.6667, 0.1802], ["N", 0.8333, 0.1667, 0.1802], ["Ga", 0.0, 0.5, 0.222], ["Ga", 0.1667, 0.8333, 0.222], ["Ga", 0.0, 0.0, 0.222], ["Ga", 0.1667, 0.3333, 0.222], ["Ga", 0.3333, 0.6667, 0.222], ["Ga", 0.3333, 0.1667, 0.222], ["Ga", 0.5, 0.5, 0.222], ["Ga", 0.6667, 0.8333, 0.222], ["Ga", 0.5, 0.0, 0.222], ["Ga", 0.6667, 0.3333, 0.222], ["Ga", 0.8333, 0.6667, 0.222], ["Ga", 0.8333, 0.1667, 0.222], ["N", 0.1667, 0.6667, 0.2357], ["N", 0.3333, 1.0, 0.2357], ["N", 0.1667, 0.1667, 0.2357], ["N", 0.3333, 0.5, 0.2357], ["N", 0.5, 0.8333, 0.2357], ["N", 0.5, 0.3333, 0.2357], ["N", 0.6667, 0.6667, 0.2357], ["N", 0.8333, 1.0, 0.2357], ["N", 0.6667, 0.1667, 0.2357], ["N", 0.8333, 0.5, 0.2357], ["N", 0.0, 0.8333, 0.2357], ["N", 1.0, 0.3333, 0.2357], ["H", 0.3333, 1.0, 0.2575], ["H", 0.1667, 0.1667, 0.2575], ["H", 0.3333, 0.5, 0.2575], ["H", 0.5, 0.8333, 0.2575], ["H", 0.6667, 0.6667, 0.2575], ["H", 0.6667, 0.1667, 0.2575], ["H", 0.8333, 0.5, 0.2575], ["H", 0.0, 0.8333, 0.2575], ["H", 1.0, 0.3333, 0.2575], ["N", 0.2814, 0.3149, 0.9074], ["O", 0.4583, 0.1675, 0.7181], ["Si", 0.8747, 0.712, 0.852], ["N", 0.8517, 0.7823, 0.6966], ["O", 0.0524, 0.3516, 0.8114], ["O", 0.9381, 0.0946, 0.6875], ["Al", 0.1985, 0.544, 0.7218], ["Al", 0.447, 0.8467, 0.7539], ["Si", 0.0054, 0.6219, 0.8085], ["O", 0.7251, 0.4432, 0.9233], ["N", 0.1095, 0.696, 0.7785], ["N", 0.2325, 0.9278, 0.7362], ["N", 0.0791, 0.7317, 0.6931], ["Si", 0.7686, 0.0452, 0.8261], ["Si", 0.1633, 0.4684, 0.8333], ["O", 0.0707, 0.5194, 0.949], ["Si", 0.103, 0.4391, 0.6627], ["Al", 0.208, 0.7012, 0.9384], ["O", 0.9144, 0.3933, 0.8826], ["Al", 0.4391, 0.7322, 0.8309], ["N", 0.9184, 0.7077, 0.8172], ["N", 0.8617, 0.8982, 0.9054], ["Al", 0.0629, 0.6962, 0.6551], ["N", 0.0109, 0.4776, 0.7313], ["N", 0.5003, 0.4362, 0.9544], ["Si", 0.2853, 0.0896, 0.7199], ["N", 0.4725, 0.4325, 0.7621], ["O", 0.3266, 0.8134, 0.8305], ["Si", 0.0181, 0.209, 0.7945], ["O", 0.3978, 0.1746, 0.778], ["Si", 0.6888, 0.7616, 0.7034], ["O", 0.5907, 0.2921, 0.8683], ["N", 0.9006, 0.6442, 0.6373], ["O", 0.3701, 0.6969, 0.8687], ["Si", 0.2346, 0.1277, 0.7772], ["O", 0.8195, 0.1023, 0.862], ["Al", 0.3032, 0.3205, 0.6556], ["O", 0.4987, 0.0185, 0.6369], ["Al", 0.3967, 0.6393, 0.6628], ["N", 0.8582, 0.2733, 0.9653], ["Si", 0.4511, 0.2507, 0.9477], ["N", 0.7471, 0.2247, 0.7133], ["Si", 0.1534, 0.9816, 0.9475], ["N", 0.4142, 0.5016, 0.6388], ["Al", 0.7514, 0.4051, 0.8877], ["N", 0.2032, 0.8776, 0.6399], ["Si", 0.2952, 0.3437, 0.7533], ["N", 0.8317, 0.4996, 0.6889], ["N", 0.1483, 0.3834, 0.8641], ["Si", 0.2087, 0.8718, 0.7724], ["Al", 0.7859, 0.086, 0.7078], ["N", 0.2237, 0.1738, 0.7414], ["O", 0.7016, 0.9106, 0.7107], ["N", 0.3398, 0.2907, 0.8478], ["O", 0.3441, 0.7229, 0.9658], ["O", 0.6373, 0.4884, 0.6507], ["Si", 0.7123, 0.7668, 0.8909], ["N", 0.0789, 0.5725, 0.8375], ["Si", 0.5961, 0.1718, 0.7342], ["Al", 0.5091, 0.8421, 0.9487], ["Al", 0.8118, 0.2833, 0.782], ["O", 0.0768, 0.5394, 0.6393], ["Al", 0.9738, 0.2619, 0.8785], ["O", 0.5645, 0.0084, 0.9636], ["N", 0.8664, 0.5814, 0.872], ["N", 0.1406, 0.0198, 0.914], ["Al", 0.506, 0.1226, 0.892], ["O", 0.927, 0.2199, 0.7679], ["Si", 0.0078, 0.5602, 0.8713], ["Si", 0.7844, 0.4906, 0.6541], ["Si", 0.2299, 0.2907, 0.8736], ["O", 0.5892, 0.2556, 0.9647], ["Al", 0.2794, 0.8045, 0.8669], ["Al", 0.0005, 0.9159, 0.817], ["Si", 0.5291, 0.5198, 0.667], ["O", 0.4647, 0.1219, 0.8285], ["N", 0.3392, 0.536, 0.821], ["N", 0.6095, 0.8395, 0.8973], ["Al", 0.7353, 0.0328, 0.8955], ["N", 0.1633, 0.3346, 0.9576], ["N", 0.2135, 0.2677, 0.7897], ["Si", 0.0253, 0.9739, 0.8871], ["O", 0.1643, 0.8325, 0.9565], ["Al", 0.987, 0.9547, 0.6872], ["Si", 0.5381, 0.3326, 0.7778], ["Si", 0.4841, 0.2669, 0.8402], ["Si", 0.9751, 0.5736, 0.7559], ["O", 0.3744, 0.9102, 0.781], ["Al", 0.8336, 0.8523, 0.9445], ["O", 0.0733, 0.1355, 0.8752], ["N", 0.1832, 0.0449, 0.6888], ["O", 0.7274, 0.719, 0.8589], ["N", 0.1452, 0.9663, 0.7904], ["Si", 0.9789, 0.1391, 0.653], ["N", 0.5956, 0.9113, 0.8248], ["Si", 0.2331, 0.819, 0.7102], ["N", 0.6546, 0.2836, 0.7639], ["O", 0.2967, 0.7346, 0.7293], ["O", 0.7877, 0.667, 0.9577], ["N", 0.1239, 0.305, 0.6453], ["Si", 0.4374, 0.7276, 0.8998], ["O", 0.7565, 0.3542, 0.6353], ["O", 0.3635, 0.7474, 0.6389], ["Al", 0.4642, 0.974, 0.8164], ["N", 0.0011, 0.9684, 0.962], ["O", 0.5602, 0.0111, 0.74], ["Si", 0.9071, 0.6655, 0.7078], ["N", 0.5731, 0.6865, 0.6757], ["O", 0.6135, 0.65, 0.7288], ["O", 0.6506, 0.6283, 0.9114], ["N", 0.8833, 0.637, 0.7422], ["O", 0.9605, 0.3474, 0.6804], ["O", 0.9068, 0.4743, 0.7877], ["O", 0.7604, 0.1774, 0.8125], ["O", 0.8422, 0.1195, 0.6373], ["O", 0.399, 0.6036, 0.922], ["Si", 0.195, 0.0319, 0.6528], ["N", 0.6643, 0.1379, 0.9086], ["Si", 0.882, 0.3908, 0.7056], ["Al", 0.1204, 0.186, 0.9255], ["O", 0.3792, 0.8131, 0.9196], ["N", 0.5277, 0.3874, 0.8127], ["Si", 0.3675, 0.394, 0.817], ["N", 0.3189, 0.1796, 0.6384], ["N", 0.9715, 0.2218, 0.917], ["O", 0.4936, 0.7262, 0.7657], ["O", 0.4593, 0.2075, 0.9165], ["O", 0.1393, 0.6765, 0.8921], ["O", 0.3586, 0.8905, 0.6853], ["Si", 0.011, 0.338, 0.9449], ["Al", 0.3385, 0.4373, 0.935], ["N", 0.0237, 0.0101, 0.6438], ["N", 0.2975, 0.13, 0.9627], ["N", 0.2363, 0.545, 0.6831], ["N", 0.0084, 0.882, 0.8574], ["Al", 0.6821, 0.1796, 0.9462], ["O", 0.4145, 0.3874, 0.6856], ["N", 0.3027, 0.4873, 0.7407], ["Si", 0.481, 0.5874, 0.7502], ["Si", 0.3639, 0.8925, 0.6509], ["Si", 0.6679, 0.5387, 0.9364], ["O", 0.3737, 0.9723, 0.8783], ["N", 0.9252, 0.048, 0.8122], ["O", 0.6674, 0.8339, 0.9597]]}, "definitions": "The barrier for holes is the channel's valence edge less the insulator's, and that for electrons is the insulator's conduction edge less the channel's. By our own rule, the glass's valence edge passes over one filled level for every 20 anions, which in oxides usually puts it 0.2 to 0.7 eV under the highest, and with nitrogen can put it further. Its conduction edge passes over up to as many empty levels that are spread over fewer than ten atoms.", "run_times": ["r²SCAN and HSE06 on the channel's crystal (4 atoms): 11 s on 16 vCPUs (Intel Xeon).", "melt, quench and vibrations of the glass with PET-MAD, 6 runs (122 atoms): 2,355 to 3,455 s each on 4 vCPUs (AMD EPYC).", "r²SCAN relaxation of the glass in the DFT code, 6 runs (122 atoms): 114 to 512 s each on 16 vCPUs (AMD EPYC, Intel Xeon).", "levels of the glass in the DFT code, once with HSE06 and twice with dielectric-dependent PBE0, 6 runs (122 atoms): 150 to 488 s each on 16 vCPUs (AMD EPYC, Intel Xeon).", "melt and quench of the insulator on the channel with PET-MAD, 10 runs (312 atoms): 882 to 1,394 s each on 16 vCPUs (AMD EPYC, Intel Xeon).", "r²SCAN relaxation of the stack in the DFT code, 10 runs (402 atoms): 335 to 996 s each on 16 vCPUs (AMD EPYC, Intel Xeon)."]}